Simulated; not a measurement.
{"series": "N going under C49-TiSi₂(021)", "what_changes": "the coverage", "about": "These values are gathered from the members' own records, and the series may have further members that aren't given here. A pair of members is compared in the methods that have both. The methods disagree on it if two put it in opposite orders, each by more than any stated margin, and it's otherwise too close to tell if one is within that margin. Signs are counted likewise. A percentage is null where the mean size is within the margin. Agreement between methods doesn't show that they're right.", "quantities": [{"quantity": "the shallow state's energy over that on the face, in eV", "methods_and_checks": ["Plane-wave PAW DFT in VASP 6.6.1, with its usual datasets at 450 eV. rev-vdW-DF2 made the structures, from the proposals of the learned potential PET-MAD. RPBE, BEEF-vdW and r²SCAN+rVV10 are single points on those, with all lengths scaled to each one's own lattice. The face is an ideal one, in a small cell with no other defect, and energies are electronic unless they say otherwise. The shallow zone is the first 2 to 3 Å under the face, and the deep one the next as many. The values are for one atom going under, while any others stay on the face. Our check against measurements, mostly quoted ones, had only lone atoms in pure metals, with no halogen and only two on a lattice site. It added the interstitials' zero-point energies. For the deepest H's energy against the enthalpy of solution in the bulk, in 14 cases (H), rev-vdW-DF2 was off by a mean 0.11 eV (24% of their mean size), and by 21% in the changes between them, which met our mark. The first figure is 42% in RPBE, 52% in BEEF-vdW and 23% in r²SCAN+rVV10. For the face's state against the deepest, beside the enthalpy of segregation, in 15 cases (C, S, Si and H), rev-vdW-DF2 was off by a mean 0.29 eV (23% of their mean size), and by 56% in the changes between them, which missed our mark. The first figure is 25% in RPBE, 25% in BEEF-vdW and 30% in r²SCAN+rVV10. Those on a lattice site were off by 0.70 eV (50%) and 0.75 eV (79%), against measurements that we had marked beforehand as weak. For the barriers against measured ones, most of which are of diffusion in the bulk and were set beside the inner hop's, in 15 cases (C, H, N and O), rev-vdW-DF2 was off by a mean 0.24 eV (18% of their mean size), and by 34% in the changes between them, which missed our mark. The first figure is 17% in RPBE, 19% in BEEF-vdW and 19% in r²SCAN+rVV10."], "members": [{"member": "1.2 on each nm²", "RPBE": 1.67, "BEEF-vdW": 1.73, "r²SCAN+rVV10": 1.66}, {"member": "4.9 on each nm²", "note": "The top before the deep state has a minimum on its inner side that lies 0.06 eV under that side's state, so the barrier from there is that much higher.", "rev-vdW-DF2": 0.69, "RPBE": 0.76, "BEEF-vdW": 0.79, "r²SCAN+rVV10": 0.88}, {"member": "9.8 on each nm²", "note": "The layer has rebuilt the face, with one of the film's atoms 1.3 Å off its clean site. The film's sites are counted from that form, and other such forms may be lower. The state on the face isn't the lowest that was found. A structure with one of the layer's guests under the face lies 0.34 eV lower, in rev-vdW-DF2 on the structures' mesh, and such structures weren't sought for themselves. The shallow state has a whole plane of the film shifted sideways by 0.3 Å, so its energy may depend on the slab's size. The top before the shallow state may be too high, as another route couldn't be settled in DFT. Its proposed saddle didn't converge. The top before the shallow state is mainly a motion of other atoms than the one that goes in, so its prefactors are rough."}]}, {"quantity": "the deep state's energy over that on the face, in eV", "methods_and_checks": ["Plane-wave PAW DFT in VASP 6.6.1, with its usual datasets at 450 eV. rev-vdW-DF2 made the structures, from the proposals of the learned potential PET-MAD. RPBE, BEEF-vdW and r²SCAN+rVV10 are single points on those, with all lengths scaled to each one's own lattice. The face is an ideal one, in a small cell with no other defect, and energies are electronic unless they say otherwise. The shallow zone is the first 2 to 3 Å under the face, and the deep one the next as many. The values are for one atom going under, while any others stay on the face. Our check against measurements, mostly quoted ones, had only lone atoms in pure metals, with no halogen and only two on a lattice site. It added the interstitials' zero-point energies. For the deepest H's energy against the enthalpy of solution in the bulk, in 14 cases (H), rev-vdW-DF2 was off by a mean 0.11 eV (24% of their mean size), and by 21% in the changes between them, which met our mark. The first figure is 42% in RPBE, 52% in BEEF-vdW and 23% in r²SCAN+rVV10. For the face's state against the deepest, beside the enthalpy of segregation, in 15 cases (C, S, Si and H), rev-vdW-DF2 was off by a mean 0.29 eV (23% of their mean size), and by 56% in the changes between them, which missed our mark. The first figure is 25% in RPBE, 25% in BEEF-vdW and 30% in r²SCAN+rVV10. Those on a lattice site were off by 0.70 eV (50%) and 0.75 eV (79%), against measurements that we had marked beforehand as weak. For the barriers against measured ones, most of which are of diffusion in the bulk and were set beside the inner hop's, in 15 cases (C, H, N and O), rev-vdW-DF2 was off by a mean 0.24 eV (18% of their mean size), and by 34% in the changes between them, which missed our mark. The first figure is 17% in RPBE, 19% in BEEF-vdW and 19% in r²SCAN+rVV10."], "members": [{"member": "1.2 on each nm²", "rev-vdW-DF2": 2.05, "RPBE": 2.16, "BEEF-vdW": 2.24, "r²SCAN+rVV10": 2.21}, {"member": "4.9 on each nm²", "note": "The top before the deep state has a minimum on its inner side that lies 0.06 eV under that side's state, so the barrier from there is that much higher.", "rev-vdW-DF2": 1.89, "RPBE": 2.01, "BEEF-vdW": 2.15, "r²SCAN+rVV10": 2.16}, {"member": "9.8 on each nm²", "note": "The layer has rebuilt the face, with one of the film's atoms 1.3 Å off its clean site. The film's sites are counted from that form, and other such forms may be lower. The state on the face isn't the lowest that was found. A structure with one of the layer's guests under the face lies 0.34 eV lower, in rev-vdW-DF2 on the structures' mesh, and such structures weren't sought for themselves. The shallow state has a whole plane of the film shifted sideways by 0.3 Å, so its energy may depend on the slab's size. The top before the shallow state may be too high, as another route couldn't be settled in DFT. Its proposed saddle didn't converge. The top before the shallow state is mainly a motion of other atoms than the one that goes in, so its prefactors are rough."}]}, {"quantity": "the barrier from the face to the shallow state, in eV", "methods_and_checks": ["Plane-wave PAW DFT in VASP 6.6.1, with its usual datasets at 450 eV. rev-vdW-DF2 made the structures, from the proposals of the learned potential PET-MAD. RPBE, BEEF-vdW and r²SCAN+rVV10 are single points on those, with all lengths scaled to each one's own lattice. The face is an ideal one, in a small cell with no other defect, and energies are electronic unless they say otherwise. The shallow zone is the first 2 to 3 Å under the face, and the deep one the next as many. The values are for one atom going under, while any others stay on the face. Our check against measurements, mostly quoted ones, had only lone atoms in pure metals, with no halogen and only two on a lattice site. It added the interstitials' zero-point energies. For the deepest H's energy against the enthalpy of solution in the bulk, in 14 cases (H), rev-vdW-DF2 was off by a mean 0.11 eV (24% of their mean size), and by 21% in the changes between them, which met our mark. The first figure is 42% in RPBE, 52% in BEEF-vdW and 23% in r²SCAN+rVV10. For the face's state against the deepest, beside the enthalpy of segregation, in 15 cases (C, S, Si and H), rev-vdW-DF2 was off by a mean 0.29 eV (23% of their mean size), and by 56% in the changes between them, which missed our mark. The first figure is 25% in RPBE, 25% in BEEF-vdW and 30% in r²SCAN+rVV10. Those on a lattice site were off by 0.70 eV (50%) and 0.75 eV (79%), against measurements that we had marked beforehand as weak. For the barriers against measured ones, most of which are of diffusion in the bulk and were set beside the inner hop's, in 15 cases (C, H, N and O), rev-vdW-DF2 was off by a mean 0.24 eV (18% of their mean size), and by 34% in the changes between them, which missed our mark. The first figure is 17% in RPBE, 19% in BEEF-vdW and 19% in r²SCAN+rVV10."], "members": [{"member": "1.2 on each nm²", "rev-vdW-DF2": 2.48, "RPBE": 2.52, "BEEF-vdW": 2.59, "r²SCAN+rVV10": 2.61}, {"member": "4.9 on each nm²", "note": "The top before the deep state has a minimum on its inner side that lies 0.06 eV under that side's state, so the barrier from there is that much higher.", "rev-vdW-DF2": 1.31, "RPBE": 1.4, "BEEF-vdW": 1.46, "r²SCAN+rVV10": 1.6}], "agreement": {"margin": 0.05, "all methods": {"on_each_member's_sign": {"agree": 2, "disagree": 0}, "on_each_pair's_order": {"agree": 1, "disagree": 0}}, "RPBE against rev-vdW-DF2": {"on_each_member's_sign": {"agree": 2, "disagree": 0}, "on_each_pair's_order": {"agree": 1, "disagree": 0}, "mean_difference": 0.065, "mean_absolute_difference_as_percent_of_the_mean_size": 3.4, "mean_absolute_difference_in_changes_between_members_as_percent_of_their_mean_size": 4.3}, "BEEF-vdW against rev-vdW-DF2": {"on_each_member's_sign": {"agree": 2, "disagree": 0}, "on_each_pair's_order": {"agree": 1, "disagree": 0}, "mean_difference": 0.13, "mean_absolute_difference_as_percent_of_the_mean_size": 6.9, "mean_absolute_difference_in_changes_between_members_as_percent_of_their_mean_size": 3.4}, "r²SCAN+rVV10 against rev-vdW-DF2": {"on_each_member's_sign": {"agree": 2, "disagree": 0}, "on_each_pair's_order": {"agree": 1, "disagree": 0}, "mean_difference": 0.21, "mean_absolute_difference_as_percent_of_the_mean_size": 11.1, "mean_absolute_difference_in_changes_between_members_as_percent_of_their_mean_size": 13.7}}}, {"quantity": "the barrier from the shallow state to the deep state, in eV", "methods_and_checks": ["Plane-wave PAW DFT in VASP 6.6.1, with its usual datasets at 450 eV. rev-vdW-DF2 made the structures, from the proposals of the learned potential PET-MAD. RPBE, BEEF-vdW and r²SCAN+rVV10 are single points on those, with all lengths scaled to each one's own lattice. The face is an ideal one, in a small cell with no other defect, and energies are electronic unless they say otherwise. The shallow zone is the first 2 to 3 Å under the face, and the deep one the next as many. The values are for one atom going under, while any others stay on the face. Our check against measurements, mostly quoted ones, had only lone atoms in pure metals, with no halogen and only two on a lattice site. It added the interstitials' zero-point energies. For the deepest H's energy against the enthalpy of solution in the bulk, in 14 cases (H), rev-vdW-DF2 was off by a mean 0.11 eV (24% of their mean size), and by 21% in the changes between them, which met our mark. The first figure is 42% in RPBE, 52% in BEEF-vdW and 23% in r²SCAN+rVV10. For the face's state against the deepest, beside the enthalpy of segregation, in 15 cases (C, S, Si and H), rev-vdW-DF2 was off by a mean 0.29 eV (23% of their mean size), and by 56% in the changes between them, which missed our mark. The first figure is 25% in RPBE, 25% in BEEF-vdW and 30% in r²SCAN+rVV10. Those on a lattice site were off by 0.70 eV (50%) and 0.75 eV (79%), against measurements that we had marked beforehand as weak. For the barriers against measured ones, most of which are of diffusion in the bulk and were set beside the inner hop's, in 15 cases (C, H, N and O), rev-vdW-DF2 was off by a mean 0.24 eV (18% of their mean size), and by 34% in the changes between them, which missed our mark. The first figure is 17% in RPBE, 19% in BEEF-vdW and 19% in r²SCAN+rVV10."], "members": [{"member": "1.2 on each nm²", "rev-vdW-DF2": 1.54, "RPBE": 1.52, "BEEF-vdW": 1.54, "r²SCAN+rVV10": 1.68}, {"member": "4.9 on each nm²", "note": "The top before the deep state has a minimum on its inner side that lies 0.06 eV under that side's state, so the barrier from there is that much higher.", "rev-vdW-DF2": 2.66, "RPBE": 2.55, "BEEF-vdW": 2.7, "r²SCAN+rVV10": 2.85}], "agreement": {"margin": 0.05, "all methods": {"on_each_member's_sign": {"agree": 2, "disagree": 0}, "on_each_pair's_order": {"agree": 1, "disagree": 0}}, "RPBE against rev-vdW-DF2": {"on_each_member's_sign": {"agree": 2, "disagree": 0}, "on_each_pair's_order": {"agree": 1, "disagree": 0}, "mean_difference": -0.065, "mean_absolute_difference_as_percent_of_the_mean_size": 3.1, "mean_absolute_difference_in_changes_between_members_as_percent_of_their_mean_size": 8.0}, "BEEF-vdW against rev-vdW-DF2": {"on_each_member's_sign": {"agree": 2, "disagree": 0}, "on_each_pair's_order": {"agree": 1, "disagree": 0}, "mean_difference": 0.02, "mean_absolute_difference_as_percent_of_the_mean_size": 1.0, "mean_absolute_difference_in_changes_between_members_as_percent_of_their_mean_size": 3.6}, "r²SCAN+rVV10 against rev-vdW-DF2": {"on_each_member's_sign": {"agree": 2, "disagree": 0}, "on_each_pair's_order": {"agree": 1, "disagree": 0}, "mean_difference": 0.165, "mean_absolute_difference_as_percent_of_the_mean_size": 7.9, "mean_absolute_difference_in_changes_between_members_as_percent_of_their_mean_size": 4.5}}}]}